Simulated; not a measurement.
{"material": "amorphous Ge₂₂Se₅₃Te₂₅", "family": "infrared chalcogenide glasses", "design": {"base": "Se", "second": "Ge", "second_percent": 22, "third": "Te", "third_percent": 25, "fourth": null, "fourth_percent": 0}, "nominal_atomic_percent": {"Ge": 22.0, "Se": 53.0, "Te": 25.0}, "method": "One cell of this glass, which learned potentials quenched from the melt and DFT then relaxed. One cell's values scatter about the glass's. The melts were cooled under a load, which was chosen to bring six trial glasses near their measured densities. So fast a quench leaves more disorder than a real glass has, and the composition may really crystallise or unmix. VASP then calculated the cells in r²SCAN+rVV10 at one k-point, without spin. A cell counts as relaxed if no force is over 0.15 eV/Å. A learned potential proposes how the ions follow a strain or a field, and directions in which it slides are pinned. That can leave one cell's modulus a fifth too high. The moduli are Voigt's averages, an upper bound. Neighbours are counted within 0.4 Å of the sum of their covalent radii but not across four-membered rings, and their means are over the atoms. The mean bond length averages each kind of bond's median. The formation energy is from the elements' crystals and molecules, whose runs had their own cutoff and k-meshes, with no correction. The electrons' responses are plain r²SCAN's. The spectrum is of independent electrons on a finer mesh, with the empty bands raised by HSE06's shift. Tauc's line is fitted where α is 100,000 to 400,000 per cm. The index is at 1550 nm, from that spectrum alone. The index leaves out the defects' absorption, below the Tauc gap or under 0.25 eV in r²SCAN. A nearly gapless cell's index can be a fifth from the others'.", "check_against_measurements": {"summary": "Against measurements on chalcogenide films and glasses, this method's mean error, and its root-mean-square error in a change, were: density 3% low and 4% (32 cases, and 1 with no value); Young's modulus 14% low and 20% (32 cases); index 7% high and 11% (18 cases); dielectric constant κ 4% high and 24% (8 cases, and 2 with no value); Tauc gap 22% low and 29% (27 cases). Over amorphous materials of all sorts, they were 1% high and 2% for 50 bond lengths, and 1% high and 13% for 53 coordination numbers. Between like materials the Tauc gap did no better than predicting no change. There were too few cases to judge dielectric constant κ. No formation energy or thermal conductivity was compared.", "properties": {"density": {"bar": "met", "least_change_taken_as_resolved": "10%"}, "Young's modulus": {"bar": "missed, with an error in a change of 20%, against a bar of 13% and 44% for predicting no change", "least_change_taken_as_resolved": "22%"}, "refractive index": {"bar": "missed, with an error in a change of 11%, against a bar of 3.5% and 22% for predicting no change", "least_change_taken_as_resolved": "13%"}, "mean bond length": {"bar": "missed, with an error in a change of 2.7% among films, against a bar of 2% and 22% for predicting no change", "least_change_taken_as_resolved": "4%"}, "mean coordination number": {"bar": "missed, with an error in a change of 13% (15% among films), against a bar of 10% and 69% for predicting no change", "least_change_taken_as_resolved": "17%"}}, "failed": {"Tauc gap, between like materials": "an error in a change of 29%, against a bar of 9% and 24% for predicting no change"}}, "atoms_in_the_cell": {"Ge": 22, "Se": 53, "Te": 25}, "density_g_per_cm3": 4.51, "youngs_modulus_gpa": 13.886, "mean_coordination": 2.44, "mean_bond_length_angstrom": 2.461, "formation_energy_ev_per_atom": -0.099, "static_dielectric_constant": 10.331, "refractive_index": 2.804, "tauc_gap_ev": 1.26, "bulk_modulus_gpa": 11.472, "shear_modulus_gpa": 5.348, "electronic_dielectric_constant": 7.552, "hse06_gap_between_levels_at_gamma_ev": 0.711, "failures": [], "structure_from_the_learned_potential": {"cubic_cell_side_angstrom": 14.747, "positions_angstrom": {"Ge": [[3.024, 5.054, 4.561], [7.357, 11.746, 7.584], [7.265, 9.912, 1.268], [5.801, 5.26, 10.534], [9.447, 13.811, 5.53], [14.09, 4.014, 11.965], [14.069, 13.927, 11.883], [4.595, 4.034, 2.169], [13.484, 4.94, 0.707], [2.148, 4.212, 14.307], [8.295, 2.866, 11.572], [7.03, 9.707, 4.846], [8.447, 0.222, 8.755], [9.484, 10.294, 13.225], [6.723, 8.037, 12.92], [9.104, 5.225, 8.926], [2.821, 5.904, 8.086], [0.491, 7.319, 13.391], [0.084, 4.119, 6.299], [8.432, 7.104, 3.099], [11.732, 12.091, 12.355], [9.5, 10.169, 5.445]], "Se": [[2.243, 8.067, 7.323], [7.793, 11.527, 14.37], [1.031, 9.541, 12.863], [2.534, 13.992, 3.6], [13.72, 7.284, 0.443], [14.362, 6.331, 11.403], [2.642, 6.467, 13.884], [8.992, 1.077, 4.307], [6.207, 5.75, 12.813], [5.666, 8.471, 0.272], [9.398, 10.548, 7.787], [0.795, 5.76, 4.773], [1.483, 3.002, 12.375], [9.679, 4.732, 11.168], [0.738, 3.846, 1.447], [2.516, 0.515, 8.08], [11.879, 4.957, 2.407], [6.284, 11.122, 3.042], [12.494, 3.752, 13.675], [7.418, 1.922, 7.438], [10.485, 7.109, 8.476], [6.011, 9.272, 11.011], [7.209, 13.119, 5.649], [3.744, 6.206, 2.619], [14.722, 0.802, 10.245], [6.383, 7.547, 4.19], [4.442, 14.422, 13.452], [1.007, 4.396, 8.466], [8.506, 2.988, 13.941], [12.039, 14.35, 13.027], [10.639, 1.151, 2.658], [2.75, 10.053, 3.551], [11.637, 10.557, 14.169], [8.124, 5.494, 1.395], [12.512, 4.635, 6.347], [13.502, 11.876, 10.814], [6.048, 2.898, 10.748], [4.434, 5.273, 6.483], [0.678, 11.212, 7.833], [9.455, 0.91, 10.804], [1.056, 13.396, 13.454], [9.086, 7.991, 12.975], [3.377, 2.816, 3.81], [0.586, 1.956, 5.457], [9.71, 11.578, 11.251], [9.33, 9.013, 2.027], [10.543, 12.057, 4.362], [10.422, 14.163, 7.677], [6.981, 6.333, 8.803], [9.896, 6.456, 4.853], [3.538, 5.944, 10.348], [7.0, 13.17, 9.425], [4.246, 3.208, 14.729]], "Te": [[2.206, 9.859, 0.435], [5.012, 11.365, 12.13], [9.541, 3.316, 7.15], [0.035, 11.564, 1.129], [0.75, 0.708, 0.233], [4.567, 14.653, 6.708], [5.537, 10.009, 7.0], [4.763, 0.062, 2.624], [6.841, 14.463, 12.502], [8.31, 0.523, 14.639], [14.208, 13.022, 4.91], [7.082, 3.709, 2.856], [2.973, 11.843, 10.307], [13.015, 11.389, 6.852], [0.851, 9.113, 9.213], [11.449, 8.476, 5.001], [4.582, 12.864, 0.711], [12.759, 6.035, 8.56], [12.469, 2.732, 3.586], [13.158, 0.768, 6.195], [12.935, 2.61, 10.083], [0.263, 10.345, 3.657], [3.282, 14.615, 10.425], [13.812, 14.339, 2.103], [3.543, 12.385, 5.334]]}}, "structure_relaxed_by_dft": {"cubic_cell_side_angstrom": 14.894, "positions_angstrom": {"Ge": [[3.134, 5.239, 4.627], [7.53, 11.973, 7.613], [7.452, 10.092, 1.221], [5.768, 5.456, 10.669], [9.624, 14.126, 5.594], [14.165, 3.913, 12.315], [14.165, 14.023, 12.092], [4.675, 4.189, 2.192], [13.667, 4.944, 0.894], [2.139, 4.197, 14.526], [8.256, 2.986, 11.649], [7.282, 9.966, 4.774], [8.468, 0.313, 8.813], [9.601, 10.32, 13.297], [6.805, 8.146, 13.04], [9.027, 5.414, 9.083], [2.812, 6.018, 8.154], [0.43, 7.26, 13.568], [0.132, 4.132, 6.251], [8.633, 7.307, 3.048], [11.83, 12.149, 12.414], [9.718, 10.466, 5.456]], "Se": [[2.113, 8.153, 7.419], [7.971, 11.643, 14.406], [0.939, 9.487, 12.942], [2.71, 14.238, 3.655], [13.865, 7.273, 0.545], [14.397, 6.198, 11.635], [2.602, 6.443, 14.017], [9.143, 1.229, 4.334], [6.143, 5.882, 12.966], [5.824, 8.623, 0.276], [9.602, 10.796, 7.804], [0.842, 5.815, 4.766], [1.411, 2.877, 12.685], [9.659, 4.85, 11.291], [0.804, 3.865, 1.569], [2.31, 0.078, 8.143], [12.227, 4.902, 2.747], [6.601, 11.427, 2.975], [12.6, 3.707, 14.074], [7.347, 1.961, 7.458], [10.628, 7.072, 8.415], [6.306, 9.464, 11.108], [7.388, 13.373, 5.696], [3.805, 6.356, 2.633], [14.87, 0.796, 10.527], [6.546, 7.83, 4.021], [4.214, 14.494, 13.576], [1.21, 4.25, 8.367], [8.335, 3.07, 14.03], [12.066, 14.427, 13.112], [10.481, 1.222, 2.409], [3.126, 10.205, 3.454], [11.788, 10.543, 14.174], [8.359, 5.618, 1.404], [12.685, 4.254, 6.566], [13.645, 11.99, 10.931], [6.052, 3.092, 10.724], [4.512, 5.726, 6.532], [0.673, 11.38, 8.113], [9.371, 1.004, 10.915], [0.901, 13.454, 13.767], [9.175, 8.019, 13.106], [3.614, 2.987, 3.972], [0.54, 2.065, 5.12], [9.816, 11.605, 11.312], [9.552, 9.202, 1.96], [10.815, 12.4, 4.452], [10.517, 14.56, 7.769], [6.995, 6.673, 9.054], [9.989, 6.749, 4.942], [3.478, 6.022, 10.445], [7.146, 13.314, 9.51], [4.279, 3.26, 0.05]], "Te": [[2.226, 9.955, 0.246], [5.104, 11.441, 12.185], [9.296, 3.564, 7.233], [0.032, 11.326, 1.305], [0.529, 0.549, 0.432], [4.535, 14.74, 6.953], [5.786, 10.174, 6.94], [4.901, 0.021, 2.54], [6.581, 14.696, 12.557], [8.161, 0.578, 14.606], [14.84, 13.157, 4.962], [7.188, 3.896, 2.842], [2.745, 11.56, 10.739], [13.31, 11.751, 6.874], [0.342, 9.056, 9.055], [11.61, 8.707, 5.04], [4.605, 12.961, 0.673], [12.735, 5.718, 8.699], [12.634, 2.376, 3.192], [13.7, 0.525, 6.286], [12.988, 2.519, 10.461], [0.653, 10.214, 3.784], [2.965, 14.329, 10.511], [13.814, 14.242, 2.328], [3.765, 12.573, 5.333]]}}, "run_times": ["melt and quench on a learned NEP in LAMMPS, and an anneal on PET-MAD-S 1.6, 6 runs (100 atoms): 656 to 693 s each on 4 vCPUs (Intel Xeon).", "r²SCAN+rVV10 relaxation in VASP, 6 runs (100 atoms): 715 to 3,856 s each on 16 vCPUs (AMD EPYC, Intel Xeon).", "r²SCAN response to a field in VASP, 3 runs (100 atoms): 1,341 to 2,072 s each on 16 vCPUs (AMD EPYC, Intel Xeon).", "r²SCAN+rVV10 force constants in VASP, 3 runs (100 atoms): 494 to 791 s each on 16 vCPUs (AMD EPYC).", "r²SCAN+rVV10 elastic constants in VASP, 6 runs (100 atoms): 913 to 1,712 s each on 16 vCPUs (AMD EPYC, Intel Xeon).", "HSE06 levels in VASP, 4 runs (100 atoms): 195 to 284 s each on 16 vCPUs (AMD EPYC).", "r²SCAN optical spectrum in VASP, 4 runs (100 atoms): 480 to 835 s each on 16 vCPUs (AMD EPYC).", "r²SCAN response to a field in VASP, with no result: 76 s on 16 vCPUs (Intel Xeon)."]}